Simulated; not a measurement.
{"formula": "EuAl2Cl8", "space_group": "P2/c", "property": "orbital make-up of the electronic states", "method": {"name": "r²SCAN+rVV10, with Löwdin's projections of the states", "program": "our DFT code", "known_error": "In our tests on 61 crystals, our DFT code and VASP agreed within 0.05 eV on a centre and 1 point on a share nine times in ten, but another choice of orbitals often changes a share by 10 to 60% of itself, and typically moves a centre by 0.1 eV, or by 0.3 for an early metal's d and 0.7 for a metal's p."}, "notes": ["Our DFT code projects the states on free atoms' orbitals, made orthogonal by Löwdin's method, and our own script averages over energy, so counts and shares are approximate.", "A shell's centre is the mean energy of the middle 80% of its filled states, over all its element's atoms, and its marks are the means around their 10% and 90% points. Its count includes its share of the bonds, so a formally empty shell has one too.", "Energies are from the valence-band top, and states are counted down to −12 eV, or −17 for Eu 5d, Al 3p and Cl 3p. A shell may have gaps between its marks, so its centre is a mean and needn't be a level. Weight in a distant band can pull a mark far out, and the centre too.", "The shares of the highest filled and the lowest empty state are means over any states that are degenerate with them. Those within 0.3 eV can differ, since a flatter band nearby can outweigh that state.", "The rest of the states lies in shells that aren't named, such as most elements' outer s, or in no orbital, as between the atoms. At the lowest empty state it is so large that the named shells are a poor description. Most metals' empty p shells aren't projected on, so their neighbours' counts and shares take in part of that weight.", "The d shell of Eu is wide enough to take in part of the neighbours' states, so its weight in the filled states can be too high.", "These states are calculated without spin–orbit coupling, which would split Eu 4f.", "The remaining notes are on the crystal's structure and ground state.", "r²SCAN can make the volume of a compound of divalent Eu 5% too small.", "r²SCAN puts europium's filled 4f states too high, so the real gap may be much wider than r²SCAN's.", "r²SCAN+rVV10 can choose the wrong magnetic order, or give one to a crystal that really has none."], "caution": "The crystal's structure or ground state is in some doubt; see the notes after the results.", "values": {"filled_shells": {"Eu 5d": {"electrons_per_atom": 0.8, "centre_eV": -5.67, "lower_mark_eV": -7.2, "upper_mark_eV": -4.5}, "Eu 4f": {"electrons_per_atom": 7.0, "centre_eV": -0.03, "lower_mark_eV": -0.1, "upper_mark_eV": 0.0}, "Al 3p": {"electrons_per_atom": 0.8, "centre_eV": -6.39, "lower_mark_eV": -6.8, "upper_mark_eV": -5.3}, "Cl 3p": {"electrons_per_atom": 5.4, "centre_eV": -5.31, "lower_mark_eV": -7.1, "upper_mark_eV": -4.2}}, "shares_within_0.3_eV_of_the_valence_band_top_percent": {"Eu 4f": 99, "Cl 3p": 1}, "shares_within_0.3_eV_of_the_conduction_band_bottom_percent": {"Eu 5d": 53, "Cl 3p": 6, "Al 3p": 3, "the rest": 38}, "shares_of_the_highest_filled_state_percent": {"Eu 4f": 98, "Cl 3p": 1}, "shares_of_the_lowest_empty_state_percent": {"Eu 5d": 37, "Cl 3p": 5, "Al 3p": 2, "the rest": 55}, "other_spins_edge_below_the_valence_band_top_eV": 3.94, "other_spins_edge_above_the_conduction_band_bottom_eV": 0.24, "top_and_bottom_have_opposite_spins": false}, "structure": {"cell": {"a": 6.687, "b": 6.927, "c": 12.783, "beta": 92.29}, "sites": [["Eu", "2e", 0, 0.1696, 0.25], ["Al", "4g", 0.1807, 0.2559, 0.9137], ["Cl", "4g", 0.1242, 0.1697, 0.6185], ["Cl", "4g", 0.2645, 0.4924, 0.3278], ["Cl", "4g", 0.2329, 0.327, 0.076], ["Cl", "4g", 0.351, 0.0086, 0.8676]], "relaxed_in": "r²SCAN+rVV10", "starting_structure": "a calculated one from the Materials Project"}, "ground_state": {"method": "r²SCAN+rVV10", "program": "our DFT code", "energy_above_hull_meV_per_atom": 0, "magnetic_order": "ferromagnetic", "kind_of_order_is_decided_in_this_method": false}, "notes_on_the_results": {"notes": ["The remaining notes are on the crystal's structure and ground state.", "The magnetic order is undecided, since the lowest states are too close to rank with confidence.", "The gap depends on the order: in r²SCAN+rVV10 and on the same k-points, another state, with opposed spins and no net moment, has a gap that is 0.10 eV wider."]}, "run_times": {"this_property": ["Our DFT code, r²SCAN+rVV10 single point with density of states (22 atoms, 48 k-points, 360-point k-mesh for the density of states, spin-polarised): 2.5 min on 16 vCPUs (AMD EPYC)."]}}